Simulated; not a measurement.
{"formula": "Y2IrAs", "space_group": "Amm2", "property": "plasma frequency and Fermi velocity", "method": {"name": "r²SCAN", "program": "The DFT code and BoltzTraP2 26.3.1", "known_error": "In our tests on 28 metals, its plasma frequencies missed the measured ones by 13% in the median and were mostly too high, most of all in the magnets Fe and FeSn, at 1.7 and 2.6 times the measured."}, "notes": ["BoltzTraP2 interpolated the bands from 968 irreducible k-points. The sums over the Fermi surface are at 300 K, without spin–orbit coupling. The plasma frequency is Drude's, unscreened. All electrons are taken to have one mean free path λ, which isn't calculated. Correlations that make electrons heavier are left out."], "structure": {"cell": {"a": 4.247, "b": 3.869, "c": 10.686}, "sites": [["Y", "2a", 0, 0, 0], ["Y", "2b", 0.5, 0, 0.2789], ["Ir", "2a", 0, 0, 0.7316], ["As", "2b", 0.5, 0, 0.5598]], "relaxed_in": "r²SCAN", "starting_structure": "a calculated one from the Alexandria database"}, "values": {"plasma_frequency_eV": 2.27, "rms_fermi_velocity_1e5_m_per_s": 4.12, "resistivity_times_mean_free_path_1e-16_ohm_m2": 44.3, "lowest_plasma_frequency_eV": 0.92, "highest_plasma_frequency_eV": 2.97, "resistivity_times_mean_free_path_along_best_axis_1e-16_ohm_m2": 31.9, "resistivity_times_mean_free_path_along_worst_axis_1e-16_ohm_m2": 184}, "ground_state": {"method": "r²SCAN", "program": "dft", "energy_above_hull_meV_per_atom": 115, "magnetic_order": "none"}, "notes_on_the_results": {"notes": ["The plasma frequency is 2.97 eV along b, 2.40 along a and 0.92 along c, with a root mean square of 2.27. On their own k-mesh, these sums have 0.25 states per eV and atom at the Fermi level.", "The resistivity times λ is 31.9 × 10⁻¹⁶ Ω m² along b, 32.4 along a and 184 along c, with a harmonic mean of 44.3.", "The remaining notes are on the crystal's structure and ground state.", "Spin–orbit coupling takes the ground state's density of states at the Fermi level from 0.26 to 0.32 per eV per atom."]}, "run_times": {"this_property": ["r²SCAN single point with band energies, 4 runs (4 atoms, 480 k-points): from 24 s (bands at 156 k-points) to 36 s (bands at 320 k-points) on 4 vCPUs (Intel Xeon), summing to 2.0 min.", "r²SCAN single point with band energies (4 atoms, 480 k-points, bands at 968 k-points): 8 s on 16 vCPUs (AMD EPYC).", "BoltzTraP2, band interpolation and Boltzmann transport, 3 runs (4 atoms, 3 bands): from 3 s (156 irreducible k-points) to 6 s (968 irreducible k-points) on 4 vCPUs (Intel Xeon), summing to 13 s.", "Together these used 11 vCPU-minutes."]}}